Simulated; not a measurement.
{"series": "Core levels after adsorption of SiMeCl3 on the metals, nitrides and oxides that meet in selective deposition", "what_changes": "the surface", "about": "These values are gathered from the members' own records, and the series may have further members that aren't given here. A pair of members is compared in the methods that have both. The methods disagree on it if two put it in opposite orders, each by more than any stated margin, and it's otherwise too close to tell if one is within that margin. Signs are counted likewise. A percentage is null where the mean size is within the margin. Agreement between methods doesn't show that they're right.", "quantities": [{"quantity": "Si 2p3/2 binding energy from the Fermi level, in eV", "methods_and_checks": ["Plane-wave PAW DFT in VASP 6.6.1, as the difference of total energies with and without a core hole, corrected on a surface for the hole's periodic images. Each functional takes the same structure, which r²SCAN+rVV10 in our DFT code relaxed, mostly from a learned potential's proposal. Each element's binding energies are tied to one measured line, so the functionals' agreement on their size shows little, and it's their changes between members that test them. The runs have a frozen core, and on our test molecules r²SCAN's 2p shifts of Al, Si, P and S were on average 6 to 7% larger than all-electron PySCF's, by up to 0.6 eV, and some metals' were off by as large a share or more. A small shift whose initial- and final-state parts nearly cancel can be off by a larger one. A member with unlike atoms of an element gives the sort that its note names. Unless the quantity names an element, that atom can be of another element from one member to the next, as the one that binds comes first. Outside metals each face has its own zero, its vacuum level, so a change of binding energy between faces includes that of their potentials, and spectra wouldn't show it as it stands. Members can differ in their site and coverage, and their own records have the known errors."], "members": [{"member": "bare Ru(0001)", "note": "2p3/2 of Si in SiMeCl3, bonded to C and 3 Cl; its sort is unchecked against measurements", "r²SCAN": 102.9, "RPBE": 102.65, "PBEsol": 102.59}, {"member": "Ru(0001), with a quarter layer of O in hcp hollows (2×2)", "note": "2p3/2 of Si in SiMeCl3, bonded to C and 3 Cl; its sort is unchecked against measurements", "r²SCAN": 102.83, "RPBE": 102.64, "PBEsol": 102.56}, {"member": "bare Mo(110)", "note": "2p3/2 of Si in SiMeCl3, bonded to C and 3 Cl; its sort is unchecked against measurements", "r²SCAN": 103.04, "RPBE": 102.79, "PBEsol": 102.75}, {"member": "bare TiN(100)", "note": "2p3/2 of Si in SiMeCl3, bonded to C and 3 Cl, and to N of the surface; its sort is unchecked against measurements", "r²SCAN": 102.44, "RPBE": 102.24, "PBEsol": 102.24}], "agreement": {"margin": 0.1, "all methods": {"on_each_member's_sign": {"agree": 4, "disagree": 0}, "on_each_pair's_order": {"agree": 5, "disagree": 0, "too_close_to_tell": 1}}, "RPBE against r²SCAN": {"on_each_member's_sign": {"agree": 4, "disagree": 0}, "on_each_pair's_order": {"agree": 5, "disagree": 0, "too_close_to_tell": 1}, "mean_difference": -0.223, "mean_absolute_difference_as_percent_of_the_mean_size": 0.2, "mean_absolute_difference_in_changes_between_members_as_percent_of_their_mean_size": 12.3}, "PBEsol against r²SCAN": {"on_each_member's_sign": {"agree": 4, "disagree": 0}, "on_each_pair's_order": {"agree": 5, "disagree": 0, "too_close_to_tell": 1}, "mean_difference": -0.268, "mean_absolute_difference_as_percent_of_the_mean_size": 0.3, "mean_absolute_difference_in_changes_between_members_as_percent_of_their_mean_size": 18.7}}}, {"quantity": "shift from free SiMeCl3's Si bonded to C and 3 Cl, in eV", "methods_and_checks": ["Plane-wave PAW DFT in VASP 6.6.1, as the difference of total energies with and without a core hole, corrected on a surface for the hole's periodic images. Each functional takes the same structure, which r²SCAN+rVV10 in our DFT code relaxed, mostly from a learned potential's proposal. Each element's binding energies are tied to one measured line, so the functionals' agreement on their size shows little, and it's their changes between members that test them. The runs have a frozen core, and on our test molecules r²SCAN's 2p shifts of Al, Si, P and S were on average 6 to 7% larger than all-electron PySCF's, by up to 0.6 eV, and some metals' were off by as large a share or more. A small shift whose initial- and final-state parts nearly cancel can be off by a larger one. A member with unlike atoms of an element gives the sort that its note names. Unless the quantity names an element, that atom can be of another element from one member to the next, as the one that binds comes first. Outside metals each face has its own zero, its vacuum level, so a change of binding energy between faces includes that of their potentials, and spectra wouldn't show it as it stands. Members can differ in their site and coverage, and their own records have the known errors."], "members": [{"member": "bare Ru(0001)", "note": "2p3/2 of Si in SiMeCl3, bonded to C and 3 Cl; counted from free SiMeCl3's Si bonded to C and 3 Cl; its sort is unchecked against measurements", "r²SCAN": -1.21, "RPBE": -1.41, "PBEsol": -1.24}, {"member": "Ru(0001), with a quarter layer of O in hcp hollows (2×2)", "note": "2p3/2 of Si in SiMeCl3, bonded to C and 3 Cl; counted from free SiMeCl3's Si bonded to C and 3 Cl; its sort is unchecked against measurements", "r²SCAN": -1.12, "RPBE": -1.27, "PBEsol": -1.15}, {"member": "bare Mo(110)", "note": "2p3/2 of Si in SiMeCl3, bonded to C and 3 Cl; counted from free SiMeCl3's Si bonded to C and 3 Cl; its sort is unchecked against measurements", "r²SCAN": -1.48, "RPBE": -1.7, "PBEsol": -1.52}, {"member": "bare TiN(100)", "note": "2p3/2 of Si in SiMeCl3, bonded to C and 3 Cl, and to N of the surface; counted from free SiMeCl3's Si bonded to C and 3 Cl; its sort is unchecked against measurements", "r²SCAN": -4.01, "RPBE": -4.06, "PBEsol": -3.86}, {"member": "hydroxylated monoclinic HfO₂(-111), with 2.3 terminal OH and 2.3 bridging OH per nm²", "note": "2p3/2 of Si in SiMeCl3, bonded to C and 3 Cl, and to O of the surface; counted from free SiMeCl3's Si bonded to C and 3 Cl; its sort is unchecked against measurements", "r²SCAN": -1.01, "HSE06": -0.96, "PBEsol": -1.07}], "agreement": {"margin": 0.1, "all methods": {"on_each_member's_sign": {"agree": 5, "disagree": 0}, "on_each_pair's_order": {"agree": 8, "disagree": 0, "too_close_to_tell": 2}}, "PBEsol against r²SCAN": {"on_each_member's_sign": {"agree": 5, "disagree": 0}, "on_each_pair's_order": {"agree": 8, "disagree": 0, "too_close_to_tell": 2}, "mean_difference": -0.002, "mean_absolute_difference_as_percent_of_the_mean_size": 3.5, "mean_absolute_difference_in_changes_between_members_as_percent_of_their_mean_size": 6.8}, "RPBE against r²SCAN": {"on_each_member's_sign": {"agree": 4, "disagree": 0}, "on_each_pair's_order": {"agree": 5, "disagree": 0, "too_close_to_tell": 1}, "mean_difference": -0.155, "mean_absolute_difference_as_percent_of_the_mean_size": 7.9, "mean_absolute_difference_in_changes_between_members_as_percent_of_their_mean_size": 6.3}}}, {"quantity": "Cl 2p3/2 binding energy from the Fermi level, in eV", "methods_and_checks": ["Plane-wave PAW DFT in VASP 6.6.1, as the difference of total energies with and without a core hole, corrected on a surface for the hole's periodic images. Each functional takes the same structure, which r²SCAN+rVV10 in our DFT code relaxed, mostly from a learned potential's proposal. Each element's binding energies are tied to one measured line, so the functionals' agreement on their size shows little, and it's their changes between members that test them. The runs have a frozen core, and on our test molecules r²SCAN's 2p shifts of Al, Si, P and S were on average 6 to 7% larger than all-electron PySCF's, by up to 0.6 eV, and some metals' were off by as large a share or more. A small shift whose initial- and final-state parts nearly cancel can be off by a larger one. A member with unlike atoms of an element gives the sort that its note names. Unless the quantity names an element, that atom can be of another element from one member to the next, as the one that binds comes first. Outside metals each face has its own zero, its vacuum level, so a change of binding energy between faces includes that of their potentials, and spectra wouldn't show it as it stands. Members can differ in their site and coverage, and their own records have the known errors."], "members": [{"member": "bare Ru(0001)", "note": "2p3/2 of Cl in SiMeCl3, bonded to Si, and to Ru of the surface; its sort is unchecked against measurements", "r²SCAN": 200.43, "RPBE": 200.33, "PBEsol": 200.26}, {"member": "Ru(0001), with a quarter layer of O in hcp hollows (2×2)", "note": "2p3/2 of Cl in SiMeCl3, bonded to Si, and to Ru of the surface; its sort is unchecked against measurements", "r²SCAN": 200.03, "RPBE": 199.99, "PBEsol": 199.92}, {"member": "bare Mo(110)", "note": "2p3/2 of Cl in SiMeCl3, bonded to Si, and to Mo of the surface; its sort is unchecked against measurements", "r²SCAN": 200.68, "RPBE": 200.57, "PBEsol": 200.52}, {"member": "bare TiN(100)", "note": "2p3/2 of Cl in SiMeCl3, bonded to Si, and to Ti of the surface; the mean of 2 at 199.58 and 1 at 200.18 in r²SCAN; its sort is unchecked against measurements", "r²SCAN": 199.78, "RPBE": 199.67, "PBEsol": 199.65}], "agreement": {"margin": 0.1, "all methods": {"on_each_member's_sign": {"agree": 4, "disagree": 0}, "on_each_pair's_order": {"agree": 6, "disagree": 0}}, "RPBE against r²SCAN": {"on_each_member's_sign": {"agree": 4, "disagree": 0}, "on_each_pair's_order": {"agree": 6, "disagree": 0}, "mean_difference": -0.09, "mean_absolute_difference_as_percent_of_the_mean_size": 0.0, "mean_absolute_difference_in_changes_between_members_as_percent_of_their_mean_size": 7.1}, "PBEsol against r²SCAN": {"on_each_member's_sign": {"agree": 4, "disagree": 0}, "on_each_pair's_order": {"agree": 6, "disagree": 0}, "mean_difference": -0.143, "mean_absolute_difference_as_percent_of_the_mean_size": 0.1, "mean_absolute_difference_in_changes_between_members_as_percent_of_their_mean_size": 6.8}}}, {"quantity": "shift from free SiMeCl3's Cl bonded to Si, in eV", "methods_and_checks": ["Plane-wave PAW DFT in VASP 6.6.1, as the difference of total energies with and without a core hole, corrected on a surface for the hole's periodic images. Each functional takes the same structure, which r²SCAN+rVV10 in our DFT code relaxed, mostly from a learned potential's proposal. Each element's binding energies are tied to one measured line, so the functionals' agreement on their size shows little, and it's their changes between members that test them. The runs have a frozen core, and on our test molecules r²SCAN's 2p shifts of Al, Si, P and S were on average 6 to 7% larger than all-electron PySCF's, by up to 0.6 eV, and some metals' were off by as large a share or more. A small shift whose initial- and final-state parts nearly cancel can be off by a larger one. A member with unlike atoms of an element gives the sort that its note names. Unless the quantity names an element, that atom can be of another element from one member to the next, as the one that binds comes first. Outside metals each face has its own zero, its vacuum level, so a change of binding energy between faces includes that of their potentials, and spectra wouldn't show it as it stands. Members can differ in their site and coverage, and their own records have the known errors."], "members": [{"member": "bare Ru(0001)", "note": "2p3/2 of Cl in SiMeCl3, bonded to Si, and to Ru of the surface; counted from free SiMeCl3's Cl bonded to Si; its sort is unchecked against measurements", "r²SCAN": -0.8, "RPBE": -0.98, "PBEsol": -0.83}, {"member": "Ru(0001), with a quarter layer of O in hcp hollows (2×2)", "note": "2p3/2 of Cl in SiMeCl3, bonded to Si, and to Ru of the surface; counted from free SiMeCl3's Cl bonded to Si; its sort is unchecked against measurements", "r²SCAN": -1.03, "RPBE": -1.17, "PBEsol": -1.04}, {"member": "bare Mo(110)", "note": "2p3/2 of Cl in SiMeCl3, bonded to Si, and to Mo of the surface; counted from free SiMeCl3's Cl bonded to Si; its sort is unchecked against measurements", "r²SCAN": -0.96, "RPBE": -1.16, "PBEsol": -1.01}, {"member": "bare TiN(100)", "note": "2p3/2 of Cl in SiMeCl3, bonded to Si, and to Ti of the surface; the mean of 2 at -3.99 and 1 at -3.39 in r²SCAN; counted from free SiMeCl3's Cl bonded to Si; its sort is unchecked against measurements", "r²SCAN": -3.79, "RPBE": -3.88, "PBEsol": -3.71}, {"member": "hydroxylated monoclinic HfO₂(-111), with 2.3 terminal OH and 2.3 bridging OH per nm²", "note": "2p3/2 of Cl in SiMeCl3, bonded to Si, and to Hf of the surface; the mean of 1 at -2.26 and 1 at -1.34 in r²SCAN; counted from free SiMeCl3's Cl bonded to Si; its sort is unchecked against measurements", "r²SCAN": -1.8, "HSE06": -1.79, "PBEsol": -1.81}], "agreement": {"margin": 0.1, "all methods": {"on_each_member's_sign": {"agree": 5, "disagree": 0}, "on_each_pair's_order": {"agree": 9, "disagree": 0, "too_close_to_tell": 1}}, "PBEsol against r²SCAN": {"on_each_member's_sign": {"agree": 5, "disagree": 0}, "on_each_pair's_order": {"agree": 9, "disagree": 0, "too_close_to_tell": 1}, "mean_difference": -0.004, "mean_absolute_difference_as_percent_of_the_mean_size": 2.1, "mean_absolute_difference_in_changes_between_members_as_percent_of_their_mean_size": 4.1}, "RPBE against r²SCAN": {"on_each_member's_sign": {"agree": 4, "disagree": 0}, "on_each_pair's_order": {"agree": 5, "disagree": 0, "too_close_to_tell": 1}, "mean_difference": -0.152, "mean_absolute_difference_as_percent_of_the_mean_size": 9.3, "mean_absolute_difference_in_changes_between_members_as_percent_of_their_mean_size": 4.1}}}, {"quantity": "C 1s binding energy from the Fermi level, in eV", "methods_and_checks": ["Plane-wave PAW DFT in VASP 6.6.1, as the difference of total energies with and without a core hole, corrected on a surface for the hole's periodic images. Each functional takes the same structure, which r²SCAN+rVV10 in our DFT code relaxed, mostly from a learned potential's proposal. Each element's binding energies are tied to one measured line, so the functionals' agreement on their size shows little, and it's their changes between members that test them. The runs have a frozen core, and on our test molecules r²SCAN's 2p shifts of Al, Si, P and S were on average 6 to 7% larger than all-electron PySCF's, by up to 0.6 eV, and some metals' were off by as large a share or more. A small shift whose initial- and final-state parts nearly cancel can be off by a larger one. A member with unlike atoms of an element gives the sort that its note names. Unless the quantity names an element, that atom can be of another element from one member to the next, as the one that binds comes first. Outside metals each face has its own zero, its vacuum level, so a change of binding energy between faces includes that of their potentials, and spectra wouldn't show it as it stands. Members can differ in their site and coverage, and their own records have the known errors."], "members": [{"member": "bare Ru(0001)", "note": "1s of C in SiMeCl3, bonded to 3 H and Si; its sort is unchecked against measurements", "r²SCAN": 284.77, "RPBE": 284.74, "PBEsol": 284.64}, {"member": "Ru(0001), with a quarter layer of O in hcp hollows (2×2)", "note": "1s of C in SiMeCl3, bonded to 3 H and Si; its sort is unchecked against measurements", "r²SCAN": 284.75, "RPBE": 284.81, "PBEsol": 284.68}, {"member": "bare Mo(110)", "note": "1s of C in SiMeCl3, bonded to 3 H and Si; its sort is unchecked against measurements", "r²SCAN": 285.03, "RPBE": 284.99, "PBEsol": 284.92}, {"member": "bare TiN(100)", "note": "1s of C in SiMeCl3, bonded to 3 H and Si; its sort is unchecked against measurements", "r²SCAN": 285.13, "RPBE": 285.03, "PBEsol": 284.99}], "agreement": {"margin": 0.1, "all methods": {"on_each_member's_sign": {"agree": 4, "disagree": 0}, "on_each_pair's_order": {"agree": 4, "disagree": 0, "too_close_to_tell": 2}}, "RPBE against r²SCAN": {"on_each_member's_sign": {"agree": 4, "disagree": 0}, "on_each_pair's_order": {"agree": 4, "disagree": 0, "too_close_to_tell": 2}, "mean_difference": -0.0275, "mean_absolute_difference_as_percent_of_the_mean_size": 0.0, "mean_absolute_difference_in_changes_between_members_as_percent_of_their_mean_size": 35.0}, "PBEsol against r²SCAN": {"on_each_member's_sign": {"agree": 4, "disagree": 0}, "on_each_pair's_order": {"agree": 4, "disagree": 0, "too_close_to_tell": 2}, "mean_difference": -0.112, "mean_absolute_difference_as_percent_of_the_mean_size": 0.0, "mean_absolute_difference_in_changes_between_members_as_percent_of_their_mean_size": 16.4}}}, {"quantity": "shift from free SiMeCl3's C bonded to 3 H and Si, in eV", "methods_and_checks": ["Plane-wave PAW DFT in VASP 6.6.1, as the difference of total energies with and without a core hole, corrected on a surface for the hole's periodic images. Each functional takes the same structure, which r²SCAN+rVV10 in our DFT code relaxed, mostly from a learned potential's proposal. Each element's binding energies are tied to one measured line, so the functionals' agreement on their size shows little, and it's their changes between members that test them. The runs have a frozen core, and on our test molecules r²SCAN's 2p shifts of Al, Si, P and S were on average 6 to 7% larger than all-electron PySCF's, by up to 0.6 eV, and some metals' were off by as large a share or more. A small shift whose initial- and final-state parts nearly cancel can be off by a larger one. A member with unlike atoms of an element gives the sort that its note names. Unless the quantity names an element, that atom can be of another element from one member to the next, as the one that binds comes first. Outside metals each face has its own zero, its vacuum level, so a change of binding energy between faces includes that of their potentials, and spectra wouldn't show it as it stands. Members can differ in their site and coverage, and their own records have the known errors."], "members": [{"member": "bare Ru(0001)", "note": "1s of C in SiMeCl3, bonded to 3 H and Si; counted from free SiMeCl3's C bonded to 3 H and Si; its sort is unchecked against measurements", "r²SCAN": -1.08, "RPBE": -1.22, "PBEsol": -1.11}, {"member": "Ru(0001), with a quarter layer of O in hcp hollows (2×2)", "note": "1s of C in SiMeCl3, bonded to 3 H and Si; counted from free SiMeCl3's C bonded to 3 H and Si; its sort is unchecked against measurements", "r²SCAN": -0.93, "RPBE": -1.0, "PBEsol": -0.95}, {"member": "bare Mo(110)", "note": "1s of C in SiMeCl3, bonded to 3 H and Si; counted from free SiMeCl3's C bonded to 3 H and Si; its sort is unchecked against measurements", "r²SCAN": -1.23, "RPBE": -1.39, "PBEsol": -1.27}, {"member": "bare TiN(100)", "note": "1s of C in SiMeCl3, bonded to 3 H and Si; counted from free SiMeCl3's C bonded to 3 H and Si; its sort is unchecked against measurements", "r²SCAN": -3.06, "RPBE": -3.17, "PBEsol": -3.04}, {"member": "hydroxylated monoclinic HfO₂(-111), with 2.3 terminal OH and 2.3 bridging OH per nm²", "note": "1s of C in SiMeCl3, bonded to 3 H and Si; counted from free SiMeCl3's C bonded to 3 H and Si; its sort is unchecked against measurements", "r²SCAN": -1.37, "HSE06": -1.35, "PBEsol": -1.38}], "agreement": {"margin": 0.1, "all methods": {"on_each_member's_sign": {"agree": 5, "disagree": 0}, "on_each_pair's_order": {"agree": 10, "disagree": 0}}, "PBEsol against r²SCAN": {"on_each_member's_sign": {"agree": 5, "disagree": 0}, "on_each_pair's_order": {"agree": 10, "disagree": 0}, "mean_difference": -0.016, "mean_absolute_difference_as_percent_of_the_mean_size": 1.6, "mean_absolute_difference_in_changes_between_members_as_percent_of_their_mean_size": 3.1}, "RPBE against r²SCAN": {"on_each_member's_sign": {"agree": 4, "disagree": 0}, "on_each_pair's_order": {"agree": 6, "disagree": 0}, "mean_difference": -0.12, "mean_absolute_difference_as_percent_of_the_mean_size": 7.6, "mean_absolute_difference_in_changes_between_members_as_percent_of_their_mean_size": 4.6}}}, {"quantity": "shift from the substrate's own line, of a surface atom that the species has changed, in eV", "methods_and_checks": ["Plane-wave PAW DFT in VASP 6.6.1, as the difference of total energies with and without a core hole, corrected on a surface for the hole's periodic images. Each functional takes the same structure, which r²SCAN+rVV10 in our DFT code relaxed, mostly from a learned potential's proposal. Each element's binding energies are tied to one measured line, so the functionals' agreement on their size shows little, and it's their changes between members that test them. The runs have a frozen core, and on our test molecules r²SCAN's 2p shifts of Al, Si, P and S were on average 6 to 7% larger than all-electron PySCF's, by up to 0.6 eV, and some metals' were off by as large a share or more. A small shift whose initial- and final-state parts nearly cancel can be off by a larger one. A member with unlike atoms of an element gives the sort that its note names. Unless the quantity names an element, that atom can be of another element from one member to the next, as the one that binds comes first. Outside metals each face has its own zero, its vacuum level, so a change of binding energy between faces includes that of their potentials, and spectra wouldn't show it as it stands. Members can differ in their site and coverage, and their own records have the known errors."], "members": [{"member": "bare Ru(0001)", "note": "3d5/2 of surface Ru bonded to 9 Ru, and to Cl of the species; its sort is unchecked against measurements", "r²SCAN": -0.31, "RPBE": -0.3, "PBEsol": -0.26}, {"member": "Ru(0001), with a quarter layer of O in hcp hollows (2×2)", "note": "3d5/2 of surface Ru bonded to 9 Ru, and to Cl of the species; its sort is unchecked against measurements", "r²SCAN": -0.42, "RPBE": -0.39, "PBEsol": -0.35}, {"member": "bare Mo(110)", "note": "3d5/2 of surface Mo bonded to 10 Mo, and to Cl of the species; its sort is unchecked against measurements", "r²SCAN": -0.16, "RPBE": -0.18, "PBEsol": -0.16}, {"member": "bare TiN(100)", "note": "2p3/2 of surface Ti bonded to 5 N, and to Cl of the species; its sort is unchecked against measurements", "r²SCAN": 0.06, "RPBE": 0.03, "PBEsol": 0.03}, {"member": "hydroxylated monoclinic HfO₂(-111), with 2.3 terminal OH and 2.3 bridging OH per nm²", "note": "4f7/2 of surface Hf bonded to 6 O, and to Cl of the species; its sort is unchecked against measurements", "r²SCAN": 0.07, "HSE06": 0.07, "PBEsol": 0.05}], "agreement": {"margin": 0.1, "all methods": {"on_each_member's_sign": {"agree": 3, "disagree": 0, "too_close_to_tell": 2}, "on_each_pair's_order": {"agree": 7, "disagree": 0, "too_close_to_tell": 3}}, "PBEsol against r²SCAN": {"on_each_member's_sign": {"agree": 3, "disagree": 0, "too_close_to_tell": 2}, "on_each_pair's_order": {"agree": 7, "disagree": 0, "too_close_to_tell": 3}, "mean_difference": 0.014, "mean_absolute_difference_as_percent_of_the_mean_size": 16.7, "mean_absolute_difference_in_changes_between_members_as_percent_of_their_mean_size": 20.0}, "RPBE against r²SCAN": {"on_each_member's_sign": {"agree": 3, "disagree": 0, "too_close_to_tell": 1}, "on_each_pair's_order": {"agree": 5, "disagree": 0, "too_close_to_tell": 1}, "mean_difference": -0.0025, "mean_absolute_difference_as_percent_of_the_mean_size": 9.5, "mean_absolute_difference_in_changes_between_members_as_percent_of_their_mean_size": 13.2}}}]}